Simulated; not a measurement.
{"formula": "TbVO4", "space_group": "I4_1/amd", "property": "formation and cohesive energy", "units": {"formation energy": "eV per atom"}, "notes": ["The measured volume is a single paper's, mostly at room temperature, and other papers' can differ from it by 1 or 2%.", "These energies are for 0 K, without zero-point motion, and without spin–orbit coupling unless their method names it.", "The starting structure is a measured one from the Crystallography Open Database, with 12 atoms in the primitive cell.", "Our PAW files hold the 4f electrons of Tb in the core, as those of a trivalent ion, so its 4f moments and levels are left out unless a method treats that shell by name.", "The ground states with a U are in PBE+U (U = 2.4 eV on V).", "A method without structure_from relaxed the crystal itself. Its time sums all of its runs on this crystal, with any search of magnetic orders. A method with structure_from starts from that ground state, whose runs its time leaves out, and so does one with relaxed_again_from, which then relaxes the crystal by its own method. Runs on elements and free atoms, which many crystals share, are mostly left out too. Machines differ, so like runs' times can differ severalfold. K-points are counted before symmetry."], "calculated": {"the local density approximation": [{"method": "LDA", "program": "our DFT code", "notes": ["Its PAW files were made for PBE, and in tests two programs' LDA formation energies typically differed by 0.01 eV per atom, and by 0.02 in oxides."], "values": {"formation energy": -3.346}, "volume_above_measured_percent": -5.1, "vCPU_hours": 0.042, "longest_run": "Our DFT code, LDA single point (12 atoms, 4×4×4 k-mesh, spin-polarised): 13 s on 4 vCPUs (Intel Xeon)"}], "GGAs": [{"method": "BLYP", "program": "our DFT code", "values": {"formation energy": -3.204}, "volume_above_measured_percent": 4.3, "vCPU_hours": 0.082, "longest_run": "Our DFT code, BLYP relaxation (12 atoms, 4×4×4 k-mesh, 6 steps): 31 s on 4 vCPUs (Intel Xeon)"}, {"method": "PBE", "program": "our DFT code", "values": {"formation energy": -3.045}, "volume_above_measured_percent": 1.4, "vCPU_hours": 0.049, "longest_run": "Our DFT code, PBE relaxation (12 atoms, 4×4×4 k-mesh, 6 steps): 18 s on 4 vCPUs (AMD EPYC)"}, {"method": "PBEsol", "program": "our DFT code", "values": {"formation energy": -3.097}, "volume_above_measured_percent": -2.2, "vCPU_hours": 0.06, "longest_run": "Our DFT code, PBEsol relaxation (12 atoms, 4×4×4 k-mesh, 6 steps): 31 s on 4 vCPUs (Intel Xeon)"}, {"method": "revPBE", "program": "our DFT code", "values": {"formation energy": -2.909}, "volume_above_measured_percent": 3.6, "vCPU_hours": 0.052, "longest_run": "Our DFT code, revPBE single point (12 atoms, 4×4×4 k-mesh, spin-polarised): 16 s on 4 vCPUs (Intel Xeon)"}, {"method": "RPBE", "program": "our DFT code", "values": {"formation energy": -2.906}, "volume_above_measured_percent": 4.5, "vCPU_hours": 0.044, "longest_run": "Our DFT code, RPBE single point (12 atoms, 4×4×4 k-mesh, spin-polarised): 15 s on 4 vCPUs (Intel Xeon)"}], "GGAs with dispersion forces": [{"method": "BEEF-vdW", "program": "VASP 6.6.1", "values": {"formation energy": -3.07}, "volume_above_measured_percent": 2.6}, {"method": "optB86b-vdW", "program": "VASP 6.6.1", "values": {"formation energy": -3.212}, "volume_above_measured_percent": -0.8}, {"method": "optB88-vdW", "program": "VASP 6.6.1", "values": {"formation energy": -3.303}, "volume_above_measured_percent": 0.1}, {"method": "PBE+D3", "program": "our DFT code", "values": {"formation energy": -3.057}, "volume_above_measured_percent": -0.4, "vCPU_hours": 0.087, "longest_run": "Our DFT code, PBE+D3 relaxation (12 atoms, 4×4×4 k-mesh, 8 steps): 40 s on 4 vCPUs (Intel Xeon)"}, {"method": "rev-vdW-DF2", "program": "VASP 6.6.1", "values": {"formation energy": -3.202}, "volume_above_measured_percent": -0.5}, {"method": "revPBE+D3", "program": "our DFT code", "values": {"formation energy": -2.937}, "volume_above_measured_percent": -0.1, "vCPU_hours": 0.088, "longest_run": "Our DFT code, revPBE+D3 relaxation (12 atoms, 4×4×4 k-mesh, 7 steps): 36 s on 4 vCPUs (Intel Xeon)"}, {"method": "rVV10", "program": "VASP 6.6.1", "values": {"formation energy": -3.231}, "volume_above_measured_percent": 1.9}, {"method": "vdW-DF-cx", "program": "VASP 6.6.1", "values": {"formation energy": -3.145}, "volume_above_measured_percent": -1.5}, {"method": "vdW-DF2", "program": "VASP 6.6.1", "values": {"formation energy": -3.388}, "volume_above_measured_percent": 5.7}, {"method": "vdW-DF3-opt2", "program": "VASP 6.6.1", "values": {"formation energy": -3.234}, "volume_above_measured_percent": -1.0}], "meta-GGAs": [{"method": "LAK", "program": "VASP 6.6.1", "values": {"formation energy": -3.336}, "volume_above_measured_percent": 0.7, "notes_on_the_results": {"notes": ["Its formation energy is from hcp Tb (space group P6_3/mmc, with weak ferromagnetic 5d moments in LAK), bcc V (space group Im-3m, antiferromagnetic in LAK, unlike the real metal) and O₂ molecules."]}}, {"method": "MS2", "program": "VASP 6.6.1", "values": {"formation energy": -3.106}, "volume_above_measured_percent": -1.9}, {"method": "revTPSS", "program": "VASP 6.6.1", "notes": ["In our tests this functional took one or more elements, which it isn't run on, to energies that seem too low by over 0.1 eV per atom. A compound could do the same."], "values": {"formation energy": -3.018}, "volume_above_measured_percent": -0.3}, {"method": "r²SCAN", "program": "our DFT code", "values": {}, "volume_above_measured_percent": -1.1, "vCPU_hours": 0.049, "longest_run": "Our DFT code, r²SCAN single point (12 atoms, 256 k-points): 10 s on 4 vCPUs (Intel Xeon 6975P-C)"}, {"method": "r²SCAN", "program": "VASP 6.6.1", "values": {}, "volume_above_measured_percent": -1.2}, {"method": "r²SCAN+D3", "program": "our DFT code", "values": {}, "volume_above_measured_percent": -1.9, "vCPU_hours": 0.058, "longest_run": "Our DFT code, r²SCAN+D3 single point with band energies (12 atoms, 4×4×4 k-mesh, bands at 9 k-points): 15 s on 4 vCPUs (Intel Xeon)"}, {"method": "r²SCAN+D4", "program": "our DFT code", "values": {}, "volume_above_measured_percent": -1.8, "vCPU_hours": 0.046, "longest_run": "Our DFT code, r²SCAN+D4 relaxation (12 atoms, 4×4×4 k-mesh, 6 steps): 8 s on 4 vCPUs (AMD EPYC)"}, {"method": "r²SCAN+rVV10", "program": "our DFT code", "values": {}, "volume_above_measured_percent": -2.0, "vCPU_hours": 0.084, "longest_run": "Our DFT code, r²SCAN+rVV10 relaxation (12 atoms, 4×4×4 k-mesh, 6 steps): 24 s on 4 vCPUs (Intel Xeon)"}, {"method": "SCAN", "program": "VASP 6.6.1", "values": {"formation energy": -3.326}, "volume_above_measured_percent": -2.3, "notes_on_the_results": {"notes": ["Its formation energy is from hcp Tb (space group P6_3/mmc, with weak ferromagnetic 5d moments in SCAN), bcc V (space group Im-3m, ferromagnetic in SCAN, unlike the real metal) and O₂ molecules."]}}], "functionals with a Hubbard U": [{"method": "PBE+U", "program": "our DFT code", "is_fitted_to_such_measurements": true, "notes": ["The reference energies of O₂, F₂, Cl₂ and each metal with a U, and most values of U, were fitted to measured formation enthalpies, which may have included this crystal's."], "values": {"formation energy": -3.194}, "volume_above_measured_percent": 1.5, "vCPU_hours": 0.057, "longest_run": "Our DFT code, PBE+U relaxation (12 atoms, 4×4×4 k-mesh, 7 steps): 18 s on 4 vCPUs (AMD EPYC)"}], "hybrid functionals": [{"method": "B3LYP", "program": "our DFT code", "values": {}, "volume_above_measured_percent": 1.3, "vCPU_hours": 0.37, "longest_run": "Our DFT code, B3LYP relaxation (12 atoms, 3×3×3 k-mesh, 5 steps): 51 s on 16 vCPUs (AMD EPYC)"}, {"method": "HSE06", "program": "our DFT code", "values": {"formation energy": -3.153}, "volume_above_measured_percent": -1.3, "vCPU_hours": 0.48, "longest_run": "Our DFT code, HSE06 relaxation (12 atoms, 3×3×3 k-mesh, 5 steps): 69 s on 16 vCPUs (AMD EPYC)", "notes_on_the_results": {"notes": ["Its formation energy is from hcp Tb (space group P6_3/mmc, with weak ferromagnetic 5d moments in HSE06), bcc V (space group Im-3m, ferromagnetic in the lowest state that our search found in HSE06, unlike the real metal; the moments lower it by about 35 meV per atom) and O₂ molecules."]}}, {"method": "HSE06+D3", "program": "our DFT code", "values": {"formation energy": -3.142}, "volume_above_measured_percent": -3.4, "vCPU_hours": 0.61, "longest_run": "Our DFT code, HSE06+D3 relaxation (12 atoms, 3×3×3 k-mesh, 5 steps): 78 s on 16 vCPUs (Intel Xeon)", "notes_on_the_results": {"notes": ["Its formation energy is from hcp Tb (space group P6_3/mmc, with weak ferromagnetic 5d moments in HSE06+D3), bcc V (space group Im-3m, ferromagnetic in the lowest state that our search found in HSE06+D3, unlike the real metal; the moments lower it by about 35 meV per atom) and O₂ molecules."]}}, {"method": "HSEsol", "program": "our DFT code", "values": {"formation energy": -3.218}, "volume_above_measured_percent": -3.7, "vCPU_hours": 0.62, "longest_run": "Our DFT code, HSEsol relaxation (12 atoms, 3×3×3 k-mesh, 6 steps): 1.7 min on 16 vCPUs (AMD EPYC)", "notes_on_the_results": {"notes": ["Its formation energy is from hcp Tb (space group P6_3/mmc, with weak ferromagnetic 5d moments in HSEsol), bcc V (space group Im-3m, ferromagnetic in the lowest state that our search found in HSEsol, unlike the real metal) and O₂ molecules."]}}, {"method": "PBE0", "program": "our DFT code", "values": {}, "volume_above_measured_percent": -1.3, "vCPU_hours": 0.43, "longest_run": "Our DFT code, PBE0 relaxation (12 atoms, 3×3×3 k-mesh, 5 steps): 66 s on 16 vCPUs (AMD EPYC)"}, {"method": "r²SCAN0", "program": "our DFT code", "values": {}, "volume_above_measured_percent": -2.7, "vCPU_hours": 0.65, "longest_run": "Our DFT code, r²SCAN0 relaxation (12 atoms, 3×3×3 k-mesh, 6 steps): 1.7 min on 16 vCPUs (Intel Xeon)"}, {"method": "r²SCANh", "program": "our DFT code", "values": {}, "volume_above_measured_percent": -1.8, "vCPU_hours": 0.35, "longest_run": "Our DFT code, r²SCANh relaxation (12 atoms, 3×3×3 k-mesh, 5 steps): 47 s on 16 vCPUs (AMD EPYC)"}]}, "without_a_value": [{"methods": ["AM05 in VASP"], "why": "It ran, and gave no value of this that we count. Its report says: Elemental O couldn't be calculated in AM05, so there is no formation energy."}, {"methods": ["OFR2 in VASP"], "why": "Our set-up doesn't run it."}], "notes_on_the_results": {"notes_on_several_methods": [{"methods": ["r²SCAN", "r²SCAN+D3", "r²SCAN+D4", "r²SCAN+rVV10"]}]}}